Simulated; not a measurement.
{"formula": "CuMn2V3(PO4)6", "space_group": "P1", "property": "band gap", "method": {"name": "HSE06, without phonons or spin–orbit coupling", "program": "dft", "known_error": "In our tests on 44 magnetic insulators of 3d metals, HSE06 missed the measured gap, mostly an edge of absorption, by 0.7 eV on average, and was usually too wide."}, "notes": ["Whether the gap is direct is judged in the zone of the magnetic cell, which is twice as large as the crystal's primitive cell and folds its bands.", "HSE06 can hold up moments and open a false gap in a compound that is really a metal, as many with one d electron or a mixed valence are.", "The remaining notes are on the crystal's structure and ground state.", "r²SCAN binds monovalent Cu in oxides too weakly against divalent Cu and the metal, by about 0.1 eV for each Cu atom in our test against measurement. So it makes Cu₂O unstable against CuO and Cu, though the real one is stable.", "r²SCAN+U can choose the wrong magnetic order, or give one to a crystal that really has none.", "With a U, an order of the d orbitals can distort a crystal far more than it really does."], "caution": "The crystal's structure or ground state is in some doubt; see the notes after the results.", "values": {"band_gap_eV": 2.38, "gap_type": "direct", "least_direct_gap_eV": 2.38, "sizes_of_the_largest_moments_within_atomic_spheres_μB": {"Mn": 4.34, "Cu": 0.82, "V": 0.81}}, "structure": {"cell": {"a": 8.428, "b": 8.435, "c": 8.491, "alpha": 90.81, "beta": 119.24, "gamma": 119.08}, "sites": [["Cu", "1a", 0, 0, 0], ["Mn", "1a", 0.289, 0.8671, 0.1457], ["Mn", "1a", 0.2895, 0.3618, 0.6496], ["V", "1a", 0.0027, 0.5053, 0.5082], ["V", "1a", 0.5822, 0.7205, 0.2928], ["V", "1a", 0.5859, 0.2158, 0.7967], ["P", "1a", 0.0839, 0.9062, 0.6897], ["P", "1a", 0.0948, 0.4042, 0.9081], ["P", "1a", 0.4992, 0.8127, 0.6058], ["P", "1a", 0.5119, 0.3246, 0.4086], ["P", "1a", 0.7932, 0.607, 0.1103], ["P", "1a", 0.7976, 0.1098, 0.1918], ["O", "1a", 0.1026, 0.9079, 0.8778], ["O", "1a", 0.1138, 0.7512, 0.6429], ["O", "1a", 0.1264, 0.2491, 0.9579], ["O", "1a", 0.1265, 0.4389, 0.7426], ["O", "1a", 0.2687, 0.1019, 0.7113], ["O", "1a", 0.2691, 0.6003, 0.0736], ["O", "1a", 0.2949, 0.6181, 0.5622], ["O", "1a", 0.3596, 0.1368, 0.2491], ["O", "1a", 0.4743, 0.3056, 0.5705], ["O", "1a", 0.4803, 0.8117, 0.4147], ["O", "1a", 0.4871, 0.9847, 0.6527], ["O", "1a", 0.4915, 0.4884, 0.3486], ["O", "1a", 0.6138, 0.9418, 0.2025], ["O", "1a", 0.617, 0.4432, 0.9148], ["O", "1a", 0.6641, 0.6698, 0.1423], ["O", "1a", 0.6707, 0.1686, 0.0297], ["O", "1a", 0.6952, 0.8245, 0.7617], ["O", "1a", 0.7489, 0.3822, 0.4952], ["O", "1a", 0.8655, 0.8699, 0.525], ["O", "1a", 0.8689, 0.3614, 0.8495], ["O", "1a", 0.8849, 0.528, 0.2667], ["O", "1a", 0.9335, 0.0613, 0.1654], ["O", "1a", 0.9569, 0.2703, 0.3892], ["O", "1a", 0.9829, 0.7674, 0.1108]], "relaxed_in": "r²SCAN+U (U = 1.7 eV on Mn and 1 eV on V)", "starting_structure": "a calculated one from the Materials Project"}, "ground_state": {"method": "r²SCAN+U", "program": "dft", "energy_above_hull_meV_per_atom": 31, "band_gap_eV": 0.41, "magnetic_order": "antiferromagnetic", "kind_of_order_is_decided_in_this_method": false}, "notes_on_the_results": {"notes": ["The remaining notes are on the crystal's structure and ground state.", "The crystal's relaxation began in space group R3 with 36 atoms in the primitive cell, and didn't keep that symmetry.", "The magnetic order is undecided, since the lowest states are too close to rank with confidence.", "The gap depends on the order: in r²SCAN+U and on the same k-points, another state, with a net moment of 12.0 μB per formula unit, has a gap that is 0.12 eV narrower."]}, "run_times": {"this_property": ["HSE06 single point with band energies (72 atoms, 4 k-points, bands at 7 k-points, spin-polarised): 3.1 min on 32 vCPUs (AMD EPYC)."]}}